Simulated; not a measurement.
{"formula": "ScZr2Co2", "space_group": "P4/mbm", "property": "electric field gradients and quadrupole couplings", "method": {"name": "r²SCAN", "program": "dft", "known_error": "In our tests on 74 crystals, none a known magnet or with a U, 83 quadrupole couplings lay typically 10% from the measured ones, but small ones can be far off, and in four salts with nearly degenerate d orbitals Fe's Mössbauer splittings were mostly 1.6 to 3 times too large."}, "notes": ["The gradients are for atoms at rest. Vzz is the tensor's principal value of largest size. A coupling is the size of eQVzz/h, for the isotope's tabulated quadrupole moment Q (Stone, IAEA, INDC(NDS)-0833, 2021).", "The gradients are those of the magnetic state, whose order, uneven filling of the orbitals or slight distortion can give a site a gradient or an asymmetry that the structure's symmetry forbids. Where it makes a site's atoms differ, the largest is given. An NQR line leaves out the hyperfine field of that order, which would split it.", "The remaining notes are on the crystal's structure and ground state.", "r²SCAN puts the magnetic metals Cr, Fe and Co too low in energy beside many of their compounds, so one that has been made can seem unstable, most of all where that element is among its competing phases.", "r²SCAN can give a metal moments that are too large, or that the real one lacks, and can choose the wrong order."], "caution": "Some of these results are doubtful; see the notes after them.", "structure": {"cell": {"a": 7.36, "c": 3.277}, "sites": [["Sc", "2a", 0, 0, 0], ["Zr", "4h", 0.1617, 0.6617, 0.5], ["Co", "4g", 0.3687, 0.8687, 0]], "relaxed_in": "r²SCAN", "starting_structure": "a calculated one from the Alexandria database"}, "values": {"sites": {"Sc": {"Vzz_1e21_V_per_m2": 4.72, "asymmetry": 0.0, "Vzz_axis": "along c", "isotope": "45Sc", "quadrupole_coupling_size_MHz": 25.1, "highest_NQR_line_MHz": 5.38}, "Zr": {"Vzz_1e21_V_per_m2": 5.92, "asymmetry": 0.32, "isotope": "91Zr", "quadrupole_coupling_size_MHz": 25.2, "highest_NQR_line_MHz": 7.4}, "Co": {"Vzz_1e21_V_per_m2": 5.12, "asymmetry": 0.06, "isotope": "59Co", "quadrupole_coupling_size_MHz": 52.0, "highest_NQR_line_MHz": 11.1}}}, "ground_state": {"method": "r²SCAN", "program": "dft", "energy_above_hull_meV_per_atom": 128, "magnetic_order": "antiferromagnetic"}, "notes_on_the_results": {"notes": ["At Zr and Co, a coarser mesh of k-points may change the gradient by up to a quarter, or by 0.04 × 10²¹ V/m² where it is small."]}, "run_times": {"this_property": ["r²SCAN single point with electric field gradients, 2 runs (10 atoms, spin-polarised): 57 s (1,078 k-points) and 2.7 min (2,176 k-points) on 16 vCPUs (AMD EPYC)."]}}